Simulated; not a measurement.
{"property": "core-level binding energies and their shifts (XPS)", "surface": "bare CoSi₂(111), ending in a Si–Co–Si trilayer", "species": "SiH(NMe2)3 (tris(dimethylamino)silane), adsorbed whole. 2 of its N are each bonded to 1 Si of the surface.", "structure_from": "r²SCAN+rVV10 in our DFT code relaxed it, after a search with a learned potential. It's the lowest structure found in which the adsorbate stays whole, but the search also met a lower product of a reaction. In that functional it lies at -1.39 eV from the clean slab and the free adsorbate.", "series": ["Core levels after adsorption of the dimethylaminosilanes on bare CoSi₂(111), ending in a Si–Co–Si trilayer, changing the number of amino groups", "Core levels after adsorption of SiH(NMe2)3 on bare silicides and aluminides, changing the compound"], "slab": "The slab was cut from the bulk crystal, with 3 Si–Co–Si trilayers. The lowest is held at the bulk's places. Here its cell has 55 Si, 27 Co, 19 H, 6 C and 3 N in all, on 1.10 nm², which makes 0.91 of the added species per nm².", "definition": "A binding energy is the energy that takes one electron out of that atom's core shell, with the other electrons relaxed and the nuclei held, as in the main line of an X-ray photoelectron spectrum (XPS). It counts from the Fermi level. For a shift from a gas, the clean face's work function is added. A shift is this line less the other, so that a positive one is a higher binding energy. Its initial-state part is the change in the depth of the shell's Kohn–Sham level without a hole, and its final-state part is the rest, which is negative where the hole is better screened. Satellites, multiplets and vibrations are left out.", "method": "Plane-wave PAW DFT in VASP 6.6.1, in r²SCAN, RPBE and PBEsol, all on that one structure, with a cutoff of 450 eV, real-space projectors, Gaussian smearing of 0.15 eV, a shifted 3×3 mesh, and the Coulomb kernel cut off across the vacuum. The PAW files are Si_GW, Co, H, C and N_GW. Each energy is the difference of two self-consistent total energies, with and without the hole (ΔSCF). The hole is spherical and has no spin, and the rest of the core is frozen. The runs have no spin. The electron goes to the Fermi level. Our own classical correction, for a charge and its mirror image with the calculated dipole, takes out the repulsion of the hole's periodic images. Charges are Bader's, from critic2, and count the hole's own. They're only a rough guide to a shift, since a hole makes its atom's basin swell, and the border between two atoms of one element moves easily. So a species' gain of Bader electrons overstates what the hole draws from the slab, most of all where its atom is bonded to the surface. A bond here is a distance within about 0.4 Å of the sum of two covalent radii.", "scale": "The calculation gives only differences, so each functional is made to match one measured line of each element, which no shift depends on: Si 2p3/2 at 107.1 eV in SiH4 gas (our estimate from the 107.3 eV that Ozaki et al., 2016 give for Si 2p, which we take for the doublet's centre); N 1s at 405.52 eV in NH3 gas (as given by Jana and Herbert, 2023); C 1s at 290.84 eV in CH4 gas (as given by Wang and Chong, 2025); Co 2p3/2 at 778.06 eV from the Fermi level in CoTe₂ (as given by Shelke et al., 2025).", "known_errors": "Our lab check was on faces of metals, clean and with atoms or small molecules. r²SCAN missed 19 measured shifts of the substrate's own top atoms by 0.07 eV on average, or 20% of their mean size (RPBE by 0.06 eV and PBEsol by 0.06 eV), and by 0.1 at most, and had the right sign in 15 of the 15 of 0.2 eV or more. It missed 34 binding energies by 0.20 eV on average, or 0.05% (RPBE by 0.26 eV and PBEsol by 0.27 eV), and by 0.7 at most. In a change of those from one species or surface to another it missed by 0.29 eV, or 23% of the changes' mean size. That met our own marks. It had no case like this one, with such a species on this sort of substrate, so these values' errors may be larger. The scale of Co is set in a metallic crystal, and carries over to other materials less well. On such scales r²SCAN's binding energies of gases were off from measurements by -0.1 to +0.1 eV for Sn, -1.2 to -0.3 eV for Ti, -1.1 to -0.3 eV for Cr, +0.3 to +0.4 eV for Fe and +0.2 to +0.9 eV for Co (at most 0.3%), and no other element was tested. A distance between such a line and another element's has that error too, and shifts between like compounds should be surer. On the molecules by which we chose the PAW files, r²SCAN's shifts differed on average from those of all-electron PySCF, whose whole core relaxes, by 0.18 eV for Si (7%; 6 molecules; 0.11 eV in the final-state part alone), 0.04 eV for N (1%; 8 molecules; 0.02 eV in the final-state part alone), 0.05 eV for C (1%; 10 molecules; 0.03 eV in the final-state part alone) and 0.04 eV for Co (5%; 2 molecules; 0.17 eV in the final-state part alone). In tests on Al, Cu or Ru, a line moved by 0.02 eV on average and 0.07 at most with the holes twice as far apart, at the same coverage (6 holes, in PBEsol); by 0.01 eV on average and 0.02 at most with a finer k-mesh (6 holes, in PBEsol); by 0.04 eV on average and 0.14 at most with a cutoff of 600 eV and exact projectors (6 holes, in r²SCAN). At the top of a tall species the holes' distance moved one by 0.11 eV. No thicker slab of a metal was tested. No shift of a surface species from a free molecule was checked against measurements, and such a one also has the error of the face's vacuum level. The lines are for this coverage, and include the field of the species in the other cells. In three PBEsol tests outside metals, a quarter of the coverage moved a line by 0.14 to 0.37 eV, or 14 to 27% of the species' change to the vacuum level. A line also depends on its structure: bonds 0.02 Å shorter moved one molecule's Hf 4f by 0.22 eV.", "substrate": {"about": "Its own lines are of a hole in a supercell of 81 atoms of the bulk crystal, at the slab's calculated lattice. The scales' crystals have lattices of their own, so even a pure metal's line can differ a little from the one that sets its scale.", "binding_energy_eV": {"Co 2p3/2": {"r²SCAN": 778.54, "RPBE": 778.61, "PBEsol": 778.59}, "Si 2p3/2": {"r²SCAN": 99.39, "RPBE": 99.5, "PBEsol": 99.58}}, "clean_face's_work_function_eV": {"r²SCAN": 5.29, "RPBE": 5.06, "PBEsol": 5.2}, "work_function_with_the_species_in_r²SCAN_eV": 2.83}, "lines": [{"line": "Si 2p3/2", "atom": "Si1", "which_is": "Si in SiH(NMe2)3, bonded to H and 3 N", "atoms_like_it_with_itself": 1, "bond_lengths_ang": {"H": [1.46], "N": [1.71, 1.81, 1.81]}, "height_over_the_clean_face's_outermost_heavy_atom_ang": 2.7, "doubt": "With a hole in every cell the work function is under 2 eV, so the species probably draws too many electrons. In one such test, putting the holes twice as far apart cut those by 30%, and the line by 0.11 eV.", "binding_energy_eV": {"r²SCAN": 102.41, "RPBE": 102.35, "PBEsol": 102.27}, "shifts": [{"from": "the substrate's own line", "eV": {"r²SCAN": 3.02, "RPBE": 2.85, "PBEsol": 2.69}, "initial-state_part_in_r²SCAN_eV": 1.73, "final-state_part_in_r²SCAN_eV": 1.29}, {"from": "free SiH(NMe2)3's Si bonded to H and 3 N", "eV": {"r²SCAN": 1.54, "RPBE": 1.34, "PBEsol": 1.38}, "initial-state_part_in_r²SCAN_eV": 3.58, "final-state_part_in_r²SCAN_eV": -2.04}], "in_r²SCAN": {"bader_charge_without_and_with_the_hole_e": [2.92, 2.41], "species'_gain_of_bader_electrons_with_the_hole": 0.52, "correction_for_the_hole's_images_already_included_eV": -0.05}}, {"line": "N 1s", "atom": "N2", "which_is": "N in SiH(NMe2)3, bonded to 2 C and Si, and to Si of the surface", "atoms_like_it_with_itself": 2, "bond_lengths_ang": {"C": [1.49, 1.5], "Si": [1.81], "surface Si": [2.09]}, "height_over_the_clean_face's_outermost_heavy_atom_ang": 2.1, "doubt": "With a hole in every cell the work function is under 2 eV, so the species probably draws too many electrons. In one such test, putting the holes twice as far apart cut those by 30%, and the line by 0.11 eV.", "binding_energy_eV": {"r²SCAN": 400.16, "RPBE": 400.17, "PBEsol": 400.27}, "shifts": [{"from": "free SiH(NMe2)3's N bonded to 2 C and Si", "eV": {"r²SCAN": 1.71, "RPBE": 1.53, "PBEsol": 1.56}, "initial-state_part_in_r²SCAN_eV": 4.24, "final-state_part_in_r²SCAN_eV": -2.53}], "in_r²SCAN": {"bader_charge_without_and_with_the_hole_e": [-1.58, -1.38], "species'_gain_of_bader_electrons_with_the_hole": 0.41, "correction_for_the_hole's_images_already_included_eV": -0.04}}, {"line": "C 1s", "atom": "C3", "which_is": "C in SiH(NMe2)3, bonded to 3 H and N", "atoms_like_it_with_itself": 6, "bond_lengths_ang": {"H": [1.09, 1.09, 1.09], "N": [1.5]}, "height_over_the_clean_face's_outermost_heavy_atom_ang": 2.6, "doubt": "With a hole in every cell the work function is under 2 eV, so the species probably draws too many electrons. In one such test, putting the holes twice as far apart cut those by 30%, and the line by 0.11 eV.", "binding_energy_eV": {"r²SCAN": 286.11, "RPBE": 286.1, "PBEsol": 286.05}, "shifts": [{"from": "free SiH(NMe2)3's C bonded to 3 H and N", "eV": {"r²SCAN": 0.27, "RPBE": 0.1, "PBEsol": 0.14}, "initial-state_part_in_r²SCAN_eV": 2.45, "final-state_part_in_r²SCAN_eV": -2.18}], "in_r²SCAN": {"bader_charge_without_and_with_the_hole_e": [0.24, -0.86], "species'_gain_of_bader_electrons_with_the_hole": 0.42, "range_of_the_like_atoms'_initial-state_shifts_from_this_one_eV": [-0.03, 0.42], "correction_for_the_hole's_images_already_included_eV": -0.04}}, {"line": "N 1s", "atom": "N4", "which_is": "N in SiH(NMe2)3, bonded to 2 C and Si", "atoms_like_it_with_itself": 1, "bond_lengths_ang": {"C": [1.45, 1.46], "Si": [1.71]}, "height_over_the_clean_face's_outermost_heavy_atom_ang": 4.4, "doubt": "With a hole in every cell the work function is under 2 eV, so the species probably draws too many electrons. In one such test, putting the holes twice as far apart cut those by 30%, and the line by 0.11 eV. The hole draws much of an electron from the slab, although it lies over 4 Å above the surface. That state may be weak in a spectrum, whose main line would then lie higher.", "binding_energy_eV": {"r²SCAN": 400.03, "RPBE": 400.09, "PBEsol": 400.14}, "shifts": [{"from": "free SiH(NMe2)3's N bonded to 2 C and Si", "eV": {"r²SCAN": 1.57, "RPBE": 1.44, "PBEsol": 1.43}, "initial-state_part_in_r²SCAN_eV": 3.02, "final-state_part_in_r²SCAN_eV": -1.45}], "in_r²SCAN": {"bader_charge_without_and_with_the_hole_e": [-1.58, -1.33], "species'_gain_of_bader_electrons_with_the_hole": 0.51, "correction_for_the_hole's_images_already_included_eV": -0.22}}, {"line": "Si 2p3/2", "atom": "Si5", "which_is": "surface Si bonded to 3 Co and 2 Si, and to N of the species", "atoms_like_it_with_itself": 2, "bond_lengths_ang": {"Co": [2.28, 2.29, 2.29], "Si": [2.55, 2.61], "species N": [2.09]}, "height_over_the_clean_face's_outermost_heavy_atom_ang": 0.0, "binding_energy_eV": {"r²SCAN": 99.39, "RPBE": 99.48, "PBEsol": 99.58}, "shifts": [{"from": "the substrate's own line", "eV": {"r²SCAN": 0.0, "RPBE": -0.01, "PBEsol": 0.01}, "initial-state_part_in_r²SCAN_eV": 0.12, "final-state_part_in_r²SCAN_eV": -0.12}], "in_r²SCAN": {"bader_charge_without_and_with_the_hole_e": [0.76, -0.1], "correction_for_the_hole's_images_already_included_eV": 0.0}}], "agreement_of_the_functionals": {"shifts_whose_sign_they_agree_on": 5, "shifts_whose_sign_they_disagree_on": 0, "other_shifts_within_0.1_eV_of_zero_in_one_or_more": 1, "their_mean_span": "0.17 eV, or 13% of the shifts' mean size"}, "clean_face's_top_atoms'_binding_energies_in_r²SCAN_eV": ["Si bonded to 3 Co and 3 Si, 0.0 Å deep: 98.54", "Si bonded to 4 Co and 3 Si, 1.4 Å deep: 99.23", "Si bonded to 4 Co, 2.9 Å deep: 99.33"], "structure": {"about": "In Å, with z along the outward normal. The atoms with lines are numbered, and the rest of the species and the slab's nearest atoms follow.", "cell_ang": [[11.259, 0.0, 0.0], [-5.629, 9.75, 0.0], [0.0, 0.0, 24.0]], "atoms": ["Si1 0.00 0.00 0.00", "N2 -1.54 0.74 -0.60", "C3 -2.63 -0.13 -0.03", "N4 0.00 -0.03 1.71", "Si5 -1.82 0.72 -2.67", "H -0.01 -1.39 -0.44", "C 0.01 -1.31 2.40", "C 0.01 1.08 2.64", "H 0.90 -1.41 3.04", "H 0.00 -2.14 1.69", "H -0.88 -1.40 3.05", "H 0.01 2.04 2.13", "H 0.90 1.05 3.28", "H -0.87 1.05 3.29", "C -1.80 2.12 -0.10", "H -2.45 -1.17 -0.32", "H -3.58 0.19 -0.46", "H -2.65 -0.03 1.05", "H -1.06 2.81 -0.50", "H -1.80 2.13 0.99", "H -2.78 2.43 -0.47", "C 1.82 2.11 -0.10", "N 1.55 0.73 -0.60", "C 2.62 -0.16 -0.04", "H 1.09 2.81 -0.51", "H 2.81 2.41 -0.46", "H 1.81 2.12 0.99", "H 2.65 -0.06 1.05", "H 2.44 -1.19 -0.33", "H 3.57 0.16 -0.47", "Si 1.82 0.72 -2.67", "Co -3.74 1.79 -3.30", "Co 0.00 1.82 -3.50", "Co -1.88 -1.45 -3.39", "Si 0.00 -0.38 -4.07", "Si 0.00 -2.55 -2.76", "Si -1.90 2.90 -4.11", "Si -3.77 -0.37 -4.09", "Si 0.00 3.97 -2.77", "Si -3.76 3.96 -2.66", "Si -7.50 3.96 -2.66", "Si 3.74 -2.54 -2.69", "Si -3.75 -2.54 -2.68", "Si -5.63 0.73 -2.65", "Co -7.52 1.79 -3.30", "Co 1.88 -1.45 -3.40"]}, "run_times": ["the ground state of a slab in VASP, in PBEsol and then RPBE and then r²SCAN (110 atoms): 1,827 s on 16 vCPUs (AMD EPYC).", "a core hole of a slab in VASP, in PBEsol and then RPBE and then r²SCAN, 5 runs (110 atoms): 1,396 to 4,377 s each on 16 vCPUs (AMD EPYC, Intel Xeon)."]}